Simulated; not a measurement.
{"formula": "CsK2MnBr5", "space_group": "I4/mcm", "property": "refractive index and optical absorption", "method": {"name": "r²SCAN+U+rVV10 by independent particles, moved to HSE06's gap, without excitons, local fields, phonons or spin–orbit coupling", "program": "dft", "known_error": "We have no test on magnets, and in our tests on 54 other crystals with direct gaps over 1.2 eV, it missed the refractive index measured below the gap by 3% on average."}, "notes": ["In a magnet one shift for all transitions is crude, and those within an ion's own shell, which colour many such crystals, are missing.", "The onsets share the error of HSE06's gap. We have no test on such salts of divalent manganese, and in our tests on ten ionic halides without moments, to which it gave 4 to 6 eV, HSE06 was 1.1 to 2.6 eV narrower than the measured band gap.", "Coordinates of k are in the reciprocal axes of the conventional cell.", "The remaining notes are on the crystal's structure and ground state.", "In our tests on five chlorides and bromides, the gap in r²SCAN with a U was up to 1.5 eV too narrow.", "r²SCAN+U+rVV10 can choose the wrong magnetic order, or give one to a crystal that really has none."], "values": {"refractive_index_at_long_wavelengths": 1.73, "electronic_permittivity": 2.98, "refractive_index_at_589_nm": 1.76, "refractive_index_at_589_nm_by_polarisation": {"across c": 1.75, "along c": 1.77}, "birefringence_at_long_wavelengths": 0.019, "birefringence_at_589_nm": 0.021, "abbe_number": 34, "onset_of_direct_absorption_at_1_per_μm_eV": 5.0, "onset_above_band_gap_eV": 0.18, "onset_of_direct_absorption_at_10_per_μm_eV": 5.25, "direct_absorption_at_589_nm_per_μm": 0, "efficiency_of_an_ideal_solar_cell_0.5_μm_thick_by_direct_absorption_percent": 0.0}, "structure": {"cell": {"a": 8.958, "c": 15.024}, "sites": [["Cs", "4a", 0, 0, 0.25], ["K", "8h", 0.1578, 0.6578, 0], ["Mn", "4b", 0, 0.5, 0.25], ["Br", "4c", 0, 0, 0], ["Br", "16l", 0.1508, 0.6508, 0.3567]], "relaxed_in": "r²SCAN+U+rVV10 (U = 1.7 eV on Mn)", "starting_structure": "a calculated one from the Alexandria database"}, "ground_state": {"method": "r²SCAN+U+rVV10", "program": "dft", "energy_above_hull_meV_per_atom": 23, "magnetic_order": "antiferromagnetic"}, "notes_on_the_results": {"notes": ["Every transition is moved up by 0.71 eV, which makes the least direct gap 4.94 eV, as in HSE06. The band gap in HSE06 is 4.81 eV, and without phonons nothing is absorbed between the two.", "The transition across r²SCAN+U+rVV10's least direct gap, at the zone-boundary point k = (0, 0, 1), is forbidden or nearly so: its Kane energy 2|p|²/m is under 0.01 eV. The first transition at that point whose mean Kane energy is 1 eV or more lies 1.71 eV higher.", "The polarisations' onsets lie close together: their spread, from where one reaches 1 per μm to where all do, is 0.04 eV.", "Up to 12 eV, the mean ε₂, smoothed by 0.1 eV, has peaks of 0.73 at 5.3 eV, 5.3 at 8.4 eV and 4.5 at 9.7 eV."]}, "run_times": {"this_property": ["HSE06 single point with band energies (18 atoms, 16 k-points, bands at 3 k-points, spin-polarised): 1.7 min on 16 vCPUs (Intel Xeon).", "r²SCAN+U+rVV10 single point with independent-particle optics (18 atoms, 75 k-points, 191 bands, k·p interpolation between the k-points, spin-polarised): 2.5 min on 16 vCPUs (Intel Xeon).", "r²SCAN+U+rVV10 single point with independent-particle optics (18 atoms, 75 k-points, 1 k-point for the optics, 59 empty bands, spin-polarised): 1.8 min on 16 vCPUs (Intel Xeon).", "Together these used 97 vCPU-minutes."]}}